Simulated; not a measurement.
{"formula": "FeVO4·H2O", "space_group": "P-1", "property": "band gap", "method": {"name": "HSE06, without phonons or spin–orbit coupling", "program": "dft", "known_error": "In our tests on 44 magnetic insulators of 3d metals, HSE06 missed the measured gap, mostly an edge of absorption, by 0.7 eV on average, and was usually too wide."}, "notes": ["Whether the gap is direct is judged in the zone of the magnetic cell, which is twice as large as the crystal's primitive cell and folds its bands.", "Excitations within a partly filled d shell can absorb light far below this gap.", "The remaining notes are on the crystal's structure and ground state.", "r²SCAN+U can choose the wrong magnetic order, or give one to a crystal that really has none."], "structure": {"cell": {"a": 5.478, "b": 5.654, "c": 6.654, "alpha": 100.65, "beta": 95.08, "gamma": 107.22}, "sites": [["Fe", "2i", 0.1354, 0.2206, 0.2006], ["V", "2i", 0.2407, 0.3772, 0.7454], ["O", "2i", 0.1192, 0.2631, 0.4956], ["O", "2i", 0.1237, 0.1365, 0.8811], ["O", "2i", 0.1456, 0.6334, 0.8353], ["O", "2i", 0.4095, 0.0344, 0.237], ["O", "2i", 0.4276, 0.5294, 0.2221], ["H", "2i", 0.3709, 0.8507, 0.2063], ["H", "2i", 0.4206, 0.8892, 0.8003]], "relaxed_in": "r²SCAN+U (U = 2.5 eV on Fe and 1 eV on V)", "starting_structure": "a measured one from the Crystallography Open Database"}, "values": {"band_gap_eV": 3.67, "gap_type": "indirect", "least_direct_gap_eV": 3.76, "sizes_of_the_largest_moments_within_atomic_spheres_μB": {"Fe": 4.03}}, "ground_state": {"method": "r²SCAN+U", "program": "dft", "energy_above_hull_meV_per_atom": 0, "band_gap_eV": 2.66, "magnetic_order": "antiferromagnetic"}, "run_times": {"this_property": ["HSE06 single point with band energies (36 atoms, 24 k-points, bands at 7 k-points, spin-polarised): 1.9 min on 16 vCPUs (AMD EPYC)."]}}